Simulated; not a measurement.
{"reaction": "Hf(OMe)4(NHMe2) → Hf(OMe)4 + HNMe2", "what": "Loss of NHMe2 from (dimethylamine)tetramethoxohafnium as a neutral molecule, in the gas", "ligands": {"OMe": "methoxo", "NHMe2": "dimethylamine"}, "about": "Each species is calculated as one uncharged molecule in vacuum, in its lowest form found, whatever its form in a real solid, liquid or vapour. Molecules are chosen to fill series, and some have never been made.", "series": ["Loss of NHMe2 from M(OMe)4(NHMe2) as a neutral molecule, in the gas", "Loss of L from Hf(OMe)4L as a neutral molecule, in the gas", "Loss of NHMe2 from Hf(NHMe2)Z4 as a neutral molecule, in the gas"], "method": {"program": "The DFT code, in Gaussian basis sets, with all electrons and scalar relativity (X2C).", "structures": "Shapes, conformers and spins were searched with the learned potential OrbMol-v2. The lowest few of each spin were then relaxed in PBE0-D3(BJ), which also gave the harmonic vibrations. That used x2c-TZVPPall on C and H, and the energies' basis on other atoms.", "energies": "Single points on those structures, each with a search for lower electronic states, in x2c-TZVPPall (quadruple zeta from K on) with added diffuse functions, and with no counterpoise correction. Open shells are unrestricted, and so is a singlet where that lowers it. Each species has the spin that is lowest in ωB97M-V, which is the main method. ωB97M(2) is a double hybrid.", "CCSD(T)": "On restricted Hartree–Fock orbitals, in x2c-TZVPPall, plus MP2's change on going to x2c-QZVPPall with added diffuse functions. Hf to Hg instead have cc-pwCVTZ-PP and cc-pwCVQZ-PP, with core potentials. The valence is correlated, with any shells just under it, and the rest is frozen. It isn't extrapolated to a complete basis.", "thermal_terms": "An ideal gas at 1 bar, of rigid rotors with PBE0-D3(BJ)'s unscaled harmonic vibrations. The entropy of modes under about 100 cm⁻¹ is damped by Grimme's formula. Only one conformer counts, so entropies and free energies of floppy molecules are rough. All the methods share these terms, and the spin–orbit shift.", "charges_and_bond_orders": "Intrinsic charges and spin populations come from the DFT code's own form of intrinsic atomic orbitals, and bond orders are Wiberg–Mayer indices in similar orbitals.", "spin_orbit_coupling": "Its shift is that of self-consistent two-component PBE0, in a triple-zeta basis with spin–orbit core potentials on heavy atoms. A light degenerate radical has its first-order lowering instead, and a free F, Cl or Br atom has its hydride's shift plus that lowering (an atom's from the DFT code's built-in PBE atom)."}, "check_against_measurements": "This reaction counts as unchecked, as the check had too few cases like it. On 25 measured binding enthalpies of neutral ligands (mostly CO on transition metals, and amines and ethers on group 13), ωB97M-V is off by a mean of 13 kJ/mol (12%), and misses the marks that were set beforehand.", "check_of_the_search": "Of 139 random reactions that were searched again, with 2.5 times the effort and other random starts, 0 of 263 species and 2 of 32 saddles came out over 4 kJ/mol lower. The largest fall in a barrier was 41 kJ/mol (13%). The reaction enthalpies moved by a mean of 0.1 kJ/mol (0.04%). That leaves out 1 whose repeat hadn't ended.", "products_less_reactants": {"enthalpy_at_298_K_kJ_per_mol": {"ωB97M-V": 77.0, "PBE0-D3(BJ)": 69.1, "r²SCAN-D4": 74.2, "ωB97M(2)": 78.8, "CCSD(T)": 77.3}, "agreement": "The 5 values agree on its sign. They span 10 kJ/mol, or 12% of ωB97M-V's.", "its_parts_kJ_per_mol": {"ωB97M-V electronic energy": 83.6, "spin–orbit shift": 0.0, "PBE0-D3(BJ) zero-point energy": -7.5, "heating to 298 K": 0.9}, "PBE0-D3(BJ)_entropy_at_298_K_J_per_mol_K": 162, "ωB97M-V_Gibbs_energy_at_1_bar_kJ_per_mol": {"298 K": 29, "500 K": -4, "700 K": -36}, "D3(BJ)_dispersion's_part_of_PBE0's_value_kJ_per_mol": 21.8}, "the_broken_bond_in_PBE0-D3(BJ)": {"ligand": "NHMe2", "distances_Å": {"Hf–N": 2.428}, "bond_order": 0.28, "relaxed_force_constant_N_per_m": 82, "ligand's_intrinsic_charge_e": 0.17, "ligand's_Bader_charge_e": 0.07, "electronic_energy_to_part_the_unrelaxed_fragments_kJ_per_mol": 121, "their_relaxation_afterwards_kJ_per_mol": {"the rest": -43, "the ligand": -2}}, "ceilings_on_the_rate": {"method": "A rough ceiling, as no path was searched: the equilibrium constant, times the rate at which the two products would rejoin if every collision of hard spheres 5 Å across did so, and at most kT/h. A barrier to rejoining, a change of spin or the need to line up makes the real rate lower, perhaps by powers of ten. It's the forward rate alone, in the high-pressure limit, so a small molecule at a reactor's pressure can be far slower, and a surface far faster. The rates aren't checked against measurements, and an error of 10 kJ/mol changes one 8-fold at 300 °C. The methods share their entropies, whose error can be tenfold too, and isn't in the spread.", "200 °C": {"log10_of_the_rate_per_s": {"ωB97M-V": 9.8, "PBE0-D3(BJ)": 10.6, "r²SCAN-D4": 10.1, "ωB97M(2)": 9.6, "CCSD(T)": 9.8}, "spread_across_methods_in_powers_of_ten": 1.1, "in_ωB97M-V": {"set_by": "the products' parting", "ΔH_kJ_per_mol": 75, "log10_of_the_prefactor_of_exp(−ΔH/RT)_per_s": 18.0}}, "300 °C": {"log10_of_the_rate_per_s": {"ωB97M-V": 11.2, "PBE0-D3(BJ)": 11.9, "r²SCAN-D4": 11.5, "ωB97M(2)": 11.0, "CCSD(T)": 11.2}, "spread_across_methods_in_powers_of_ten": 0.9, "in_ωB97M-V": {"set_by": "the products' parting", "ΔH_kJ_per_mol": 73, "log10_of_the_prefactor_of_exp(−ΔH/RT)_per_s": 17.9}}, "400 °C": {"log10_of_the_rate_per_s": {"ωB97M-V": 12.2, "PBE0-D3(BJ)": 12.8, "r²SCAN-D4": 12.4, "ωB97M(2)": 12.0, "CCSD(T)": 12.2}, "spread_across_methods_in_powers_of_ten": 0.7, "in_ωB97M-V": {"set_by": "the products' parting", "ΔH_kJ_per_mol": 72, "log10_of_the_prefactor_of_exp(−ΔH/RT)_per_s": 17.7}}}, "species": [{"species": "Hf(OMe)4(NHMe2)", "name": "(dimethylamine)tetramethoxohafnium", "formula": "C6H19HfNO4", "spin": "singlet", "starts_relaxed": {"by the learned potential": 56, "by DFT, until clearly higher": 2}, "in_PBE0-D3(BJ)": {"bonds_to_the_centre": [{"ligand": "OMe", "count": 3, "distances_Å": {"Hf–O": 1.963}, "bond_order": 0.85, "relaxed_force_constant_N_per_m": 254, "ligand's_intrinsic_charge_e": -0.46}, {"ligand": "OMe", "count": 1, "distances_Å": {"Hf–O": 1.923}, "bond_order": 0.99, "relaxed_force_constant_N_per_m": 383, "ligand's_intrinsic_charge_e": -0.37}, {"ligand": "NHMe2", "count": 1, "distances_Å": {"Hf–N": 2.428}, "bond_order": 0.28, "relaxed_force_constant_N_per_m": 82, "ligand's_intrinsic_charge_e": 0.17}], "angles_degrees": {"N–Hf–O": [81, 180], "O–Hf–O": [99, 116, 118]}, "centre's_charge_e": {"intrinsic": 1.57, "Bader": 2.69}, "dipole_moment_D": 1.49, "highest_filled_level_eV": -7.12, "orbital_gap_eV": 6.84, "zero_point_energy_kJ_per_mol": 683.8, "entropy_at_298_K_J_per_mol_K": 640, "strongest_harmonic_infrared_bands_[cm⁻¹,km/mol]": [[1172, 555], [1193, 580], [1253, 417], [2984, 386], [3045, 310]], "atoms_Å": "Hf 0.000 0.000 0.000; C -0.775 2.689 -1.523; O -0.233 1.426 -1.328; H -1.276 3.061 -0.620; H 0.004 3.410 -1.795; H -1.513 2.676 -2.334; C 2.561 0.055 1.895; O 1.802 -0.178 0.757; H 1.961 0.488 2.705; H 3.384 0.748 1.681; H 3.002 -0.878 2.269; C -2.188 -2.292 0.358; O -1.098 -1.619 -0.175; H -2.629 -1.750 1.204; H -1.897 -3.288 0.714; H -2.971 -2.427 -0.398; C -1.531 1.394 2.576; O -0.892 0.813 1.497; H -1.578 0.703 3.426; H -2.557 1.680 2.319; H -1.004 2.297 2.906; C 0.262 -1.143 -3.065; N 1.123 -1.030 -1.890; C 1.742 -2.310 -1.549; H 0.797 -1.561 -3.925; H -0.128 -0.159 -3.318; H -0.574 -1.797 -2.818; H 1.856 -0.358 -2.089; H 2.288 -2.737 -2.397; H 0.955 -3.004 -1.251; H 2.419 -2.167 -0.709"}}, {"species": "Hf(OMe)4", "name": "tetramethoxohafnium", "formula": "C4H12HfO4", "spin": "singlet", "starts_relaxed": {"by the learned potential": 32, "by DFT, until clearly higher": 1}, "in_PBE0-D3(BJ)": {"bonds_to_the_centre": [{"ligand": "OMe", "count": 4, "distances_Å": {"Hf–O": 1.915}, "bond_order": 0.96, "relaxed_force_constant_N_per_m": 408, "ligand's_intrinsic_charge_e": -0.39}], "angles_degrees": {"O–Hf–O": [109, 110]}, "centre's_charge_e": {"intrinsic": 1.58, "Bader": 2.69}, "dipole_moment_D": 0.06, "highest_filled_level_eV": -7.51, "orbital_gap_eV": 7.24, "zero_point_energy_kJ_per_mol": 433.2, "entropy_at_298_K_J_per_mol_K": 530, "strongest_harmonic_infrared_bands_[cm⁻¹,km/mol]": [[210, 117], [489, 280], [1229, 2054], [3002, 508], [3067, 325]], "atoms_Å": "Hf 0.000 0.000 0.000; C -1.729 -0.359 2.786; O -1.004 -0.218 1.616; H -2.666 -0.895 2.602; H -1.158 -0.920 3.533; H -1.976 0.620 3.212; C -1.537 -1.519 -2.493; O -0.899 -0.893 -1.437; H -1.780 -0.801 -3.283; H -0.901 -2.298 -2.926; H -2.470 -1.989 -2.163; C 3.018 -1.276 0.395; O 1.749 -0.748 0.228; H 3.200 -2.086 -0.318; H 3.142 -1.680 1.406; H 3.783 -0.508 0.240; C 0.259 3.214 -0.699; O 0.148 1.866 -0.403; H 1.310 3.503 -0.807; H -0.257 3.451 -1.635; H -0.182 3.825 0.096"}}, {"species": "HNMe2", "name": "dimethylamine", "formula": "C2H7N", "smiles": "CNC", "spin": "singlet"}], "run_times": ["search over shapes, conformers and spins, with the learned potential OrbMol-v2, 3 runs (10 to 31 atoms): 16 to 562 s each on 4 vCPUs (AMD EPYC).", "PBE0-D3(BJ) relaxations and vibrations, in the DFT code (31 atoms): 704 s on 16 vCPUs (AMD EPYC).", "single points in four functionals, with PBE0's charges and bond orders, in the DFT code (31 atoms): 199 s on 16 vCPUs (AMD EPYC).", "PBE0-D3(BJ) relaxations and vibrations, in the DFT code (21 atoms): 184 s on 8 vCPUs (AMD EPYC).", "single points in four functionals, with PBE0's charges and bond orders, in the DFT code (21 atoms): 114 s on 8 vCPUs (AMD EPYC).", "PBE0-D3(BJ) relaxations and vibrations, in the DFT code (10 atoms): 17 s on 4 vCPUs (AMD EPYC).", "single points in four functionals, with PBE0's charges and bond orders, in the DFT code (10 atoms): 28 s on 4 vCPUs (AMD EPYC).", "PBE0 single points without and with spin–orbit coupling, in the DFT code (31 atoms): 27 s on 16 vCPUs (AMD EPYC).", "CCSD(T) in a triple-zeta basis, and MP2 in a quadruple-zeta one, in the DFT code (31 atoms): 83 s on one H100.", "PBE0 single points without and with spin–orbit coupling, in the DFT code (21 atoms): 9 s on 8 vCPUs (AMD EPYC).", "CCSD(T) in a triple-zeta basis, and MP2 in a quadruple-zeta one, in the DFT code (21 atoms): 528 s on 32 vCPUs (AMD EPYC).", "PBE0 single points without and with spin–orbit coupling, in the DFT code (10 atoms): 4 s on 4 vCPUs (AMD EPYC).", "CCSD(T) in a triple-zeta basis, and MP2 in a quadruple-zeta one, in the DFT code (10 atoms): 11 s on 8 vCPUs (AMD EPYC).", "PBE0-D3(BJ) single points of the two unrelaxed fragments, in the DFT code (21 atoms): 34 s on 8 vCPUs (AMD EPYC)."]}